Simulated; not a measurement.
{"formula": "YAl3", "space_group": "P6_3/mmc", "property": "relaxed structure and ground state", "method": {"name": "r²SCAN", "program": "dft", "in_general": "The crystal is relaxed with density functional theory in a plane-wave PAW code, using r²SCAN, a meta-GGA functional, with spin. DFT starts from a learned potential's guess (PET-MAD or PET-OMat) where that lies near the starting structure, and from the starting structure too where the guess goes far. A few collinear magnetic orders are tried wherever a moment survives, and the relaxation keeps the starting symmetry unless such an order lowers it. All this is at 0 K, for perfectly ordered crystals, without zero-point energy, spin–orbit coupling, a Hubbard U or long-range dispersion forces."}, "values": {"volume_Å3_per_atom": 19.63, "density_g_per_cm3": 3.59, "formation_energy_eV_per_atom": -0.468, "cohesive_energy_eV_per_atom": 4.19, "band_gap_eV": 0.0, "magnetic_order": "none"}, "structure": {"cell": {"a": 6.287, "c": 4.589}, "sites": [["Y", "2c", "1/3", "2/3", 0.25], ["Al", "6h", 0.8553, 0.7106, 0.25]], "relaxed_in": "r²SCAN", "starting_structure": "a calculated one from the Materials Project", "before_relaxation": {"space_group": "P6_3/mmc", "cell": {"a": 6.266, "c": 4.595}, "sites": [["Y", "2c", "1/3", "2/3", 0.25], ["Al", "6h", 0.8548, 0.7096, 0.25]]}}, "notes_on_the_results": {"notes": ["Relaxed YAl₃: space group P6_3/mmc, 8 atoms in the primitive cell, 19.63 Å³ per atom, 3.59 g/cm³", "Neighbours: Y has 12 Al (6 at 3.08 and 6 at 3.15 Å) [anticuboctahedron]. Al has 6 Al (2 at 2.73 and 4 at 2.78 Å) and 4 Y (2 at 3.08 and 2 at 3.15 Å).", "Formation energy: −0.468 eV per atom, from hcp Y (space group P6_3/mmc, ferromagnetic in r²SCAN, unlike the real metal; the moments lower it by about 40 meV per atom) and fcc Al (space group Fm-3m).", "Cohesive energy: 4.19 eV per atom, from free atoms. The elements' own are Y 4.12, Al 3.59. The calculated values leave out spin–orbit coupling, which lowers the cohesive energy of this crystal by 0.01 eV per atom, to 4.18. That estimate has only the changes in the elements' own cohesive energies.", "Magnetism: no moments survive from a start with parallel spins.", "Band gap (r²SCAN): none, so it is a metal. The density of states at the Fermi level, averaged over about 0.1 eV, is 0.34 per eV per atom."]}, "run_times": {"this_calculation": ["r²SCAN single point, 4 runs (8 atoms): from 4 s (80 k-points, spin-polarised) to 5 s (288 k-points, spin-polarised, light settings) on 4 vCPUs, summing to 18 s.", "r²SCAN relaxation, 2 runs (8 atoms): 7 s (288 k-points, 4 steps) and 8 s (704 k-points, 5 steps) on 4 vCPUs.", "r²SCAN single point with band energies (8 atoms, 441 k-points, bands at 148 k-points): 13 s on 4 vCPUs (Intel Xeon Platinum 8488C).", "Together these used 3.1 vCPU-minutes."]}}